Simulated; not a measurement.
{"formula": "V4ZnInC2", "space_group": "P-6m2", "property": "electric field gradients and quadrupole couplings", "method": {"name": "r²SCAN", "program": "dft", "known_error": "In our tests on 74 crystals, 83 quadrupole couplings of various elements lay typically 10% from the measured ones, and within 25% four times in five, though small ones can be far off."}, "notes": ["The gradients are for atoms at rest. Vzz is the tensor's principal value of largest size. A coupling is the size of eQVzz/h, for the isotope's tabulated quadrupole moment Q (Stone, IAEA, INDC(NDS)-0833, 2021). A site's number counts its element's sites in the structure's order.", "Spin–orbit coupling is left out, which can move the gradients at and beside In. In our tests it moved some heavy elements' by next to nothing, and Bi's in Bi₂Se₃ by over half."], "caution": "Some of these results are doubtful; see the notes after them.", "values": {"sites": {"V1": {"Vzz_1e21_V_per_m2": 1.81, "asymmetry": 0.0, "isotope": "51V", "quadrupole_coupling_size_MHz": 2.28, "highest_NQR_line_MHz": 0.488}, "V2": {"Vzz_1e21_V_per_m2": 1.35, "asymmetry": 0.0, "isotope": "51V", "quadrupole_coupling_size_MHz": 1.7, "highest_NQR_line_MHz": 0.363}, "Zn": {"Vzz_1e21_V_per_m2": -7.09, "asymmetry": 0.0, "isotope": "67Zn", "quadrupole_coupling_size_MHz": 20.9, "highest_NQR_line_MHz": 6.28}, "In": {"Vzz_1e21_V_per_m2": -19.5, "asymmetry": 0.0, "Vzz_axis": "along c", "isotope": "115In", "quadrupole_coupling_size_MHz": 363, "highest_NQR_line_MHz": 60.5}, "C": {"Vzz_1e21_V_per_m2": 0.14, "asymmetry": 0.0}}}, "structure": {"cell": {"a": 2.957, "c": 13.242}, "sites": [["V", "2g", 0, 0, 0.3224], ["V", "2h", "1/3", "2/3", 0.1614], ["Zn", "1a", 0, 0, 0], ["In", "1d", "1/3", "2/3", 0.5], ["C", "2i", "2/3", "1/3", 0.241]], "relaxed_in": "r²SCAN", "starting_structure": "a calculated one from the Open Quantum Materials Database"}, "ground_state": {"method": "r²SCAN", "program": "dft", "energy_above_hull_meV_per_atom": 9, "magnetic_order": "none"}, "notes_on_the_results": {"notes": ["By Löwdin's projections, In's p orbital along the axis of Vzz holds 1.05 electrons, and the two across it 0.68 each on average. These counts move charge from anions to cations, so they compare only between sites with like neighbours, and to about 0.03 electron. In our tests such counts followed large changes of a gradient, but not always those of about 10%.", "At V1, V2, Zn and C, a coarser mesh of k-points may change the gradient by up to a quarter, or by 0.04 × 10²¹ V/m² where it is small."]}, "run_times": {"this_property": ["r²SCAN single point with electric field gradients (8 atoms, 5,488 k-points): 20 s on 16 vCPUs (AMD EPYC).", "r²SCAN single point with electric field gradients (8 atoms, 2,205 k-points): 31 s on 4 vCPUs (AMD EPYC).", "r²SCAN single point (8 atoms, 1,156 k-points): 25 s on 4 vCPUs (AMD EPYC).", "Together these used 9.1 vCPU-minutes."]}}